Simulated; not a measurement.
{"formula": "C13H12N2O2", "space_group": "Cc", "property": "orbital make-up of the electronic states", "method": {"name": "r²SCAN+rVV10, with Löwdin's projections of the states", "program": "our DFT code", "known_error": "In our tests on 61 crystals, our DFT code and VASP agreed within 0.05 eV on a centre and 1 point on a share nine times in ten, but another choice of orbitals often changes a share by 10 to 60% of itself, and typically moves a centre by 0.1 eV, or by 0.3 for an early metal's d and 0.7 for a metal's p."}, "notes": ["Our DFT code projects the states on free atoms' orbitals, made orthogonal by Löwdin's method, and our own script averages over energy, so counts and shares are approximate.", "A shell's centre is the mean energy of the middle 80% of its filled states, over all its element's atoms, and its marks are the means around their 10% and 90% points. Its count includes its share of the bonds, so a formally empty shell has one too.", "What a shell has below the lowest energy that is counted, as in the 2s bands of N, O and F, is left out, so its count can be short.", "Energies are from the valence-band top, and states are counted down to −12 eV. A shell may have gaps between its marks, so its centre is a mean and needn't be a level. Weight in a distant band can pull a mark far out, and the centre too.", "The shares of the highest filled and the lowest empty state are means over any states that are degenerate with them. Those within 0.3 eV can differ, since a flatter band nearby can outweigh that state.", "The rest of the states lies in shells that aren't named, such as most elements' outer s, or in no orbital, as between the atoms.", "The remaining notes are on the crystal's structure and ground state.", "In a crystal of molecules, the gap in r²SCAN+rVV10 was typically 35 to 45% narrower than by G₀W₀ in our tests."], "values": {"filled_shells": {"C 2p": {"electrons_per_atom": 2.7, "centre_eV": -5.19, "lower_mark_eV": -9.4, "upper_mark_eV": -1.5}, "H 1s": {"electrons_per_atom": 0.7, "centre_eV": -5.96, "lower_mark_eV": -9.9, "upper_mark_eV": -3.3}, "O 2p": {"electrons_per_atom": 4.6, "centre_eV": -4.21, "lower_mark_eV": -8.2, "upper_mark_eV": -1.3}, "N 2p": {"electrons_per_atom": 3.3, "centre_eV": -4.58, "lower_mark_eV": -9.2, "upper_mark_eV": -0.6}}, "shares_within_0.3_eV_of_the_valence_band_top_percent": {"C 2p": 54, "N 2p": 38, "H 1s": 4, "O 2p": 1, "the rest": 2}, "shares_within_0.3_eV_of_the_conduction_band_bottom_percent": {"C 2p": 76, "O 2p": 10, "N 2p": 8, "H 1s": 1, "the rest": 5}, "shares_of_the_highest_filled_state_percent": {"C 2p": 55, "N 2p": 38, "H 1s": 4, "O 2p": 1, "the rest": 2}, "shares_of_the_lowest_empty_state_percent": {"C 2p": 78, "O 2p": 10, "N 2p": 6, "H 1s": 1, "the rest": 5}}, "structure": {"cell": {"a": 11.477, "b": 8.603, "c": 11.386, "beta": 102.93}, "sites": [["C", "4a", 0, 0.0105, 0], ["C", "4a", 0.0127, 0.2919, 0.4187], ["C", "4a", 0.0843, 0.0958, 0.5563], ["C", "4a", 0.1296, 0.4708, 0.9498], ["C", "4a", 0.2192, 0.1071, 0.3121], ["C", "4a", 0.228, 0.2153, 0.2238], ["C", "4a", 0.317, 0.018, 0.3667], ["C", "4a", 0.3358, 0.2314, 0.1882], ["C", "4a", 0.3547, 0.2788, 0.7275], ["C", "4a", 0.4207, 0.4614, 0.8956], ["C", "4a", 0.4243, 0.0333, 0.33], ["C", "4a", 0.4271, 0.3124, 0.8508], ["C", "4a", 0.4336, 0.1401, 0.2404], ["H", "4a", 0.0168, 0.3505, 0.711], ["H", "4a", 0.1206, 0.4393, 0.0405], ["H", "4a", 0.1518, 0.0644, 0.6357], ["H", "4a", 0.1384, 0.3659, 0.8992], ["H", "4a", 0.1354, 0.0909, 0.3385], ["H", "4a", 0.1508, 0.2856, 0.1843], ["H", "4a", 0.2095, 0.4585, 0.4567], ["H", "4a", 0.1971, 0.3188, 0.6248], ["H", "4a", 0.3105, 0.0618, 0.9387], ["H", "4a", 0.3443, 0.3153, 0.1192], ["H", "4a", 0.3559, 0.4585, 0.3445], ["H", "4a", 0.4964, 0.3731, 0.535], ["O", "4a", 0.2478, 0.3461, 0.7079], ["O", "4a", 0.3913, 0.2046, 0.6522], ["N", "4a", 0.0251, 0.4431, 0.3857], ["N", "4a", 0.0893, 0.2425, 0.519]], "relaxed_in": "r²SCAN+rVV10", "starting_structure": "a measured one from the Crystallography Open Database"}, "ground_state": {"method": "r²SCAN+rVV10", "program": "our DFT code", "energy_above_hull_meV_per_atom": 201, "magnetic_order": "none"}, "run_times": {"this_property": ["Our DFT code, r²SCAN+rVV10 single point with density of states (58 atoms, 48 k-points, 320-point k-mesh for the density of states): 3.5 min on 16 vCPUs (Intel Xeon)."]}}